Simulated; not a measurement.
{"formula": "GdCu2Ge2", "space_group": "I4/mmm", "property": "optical response and colour of a metal", "method": {"name": "r²SCAN", "program": "dft", "known_error": "In our tests on 21 metals, its reflectance near 633 nm missed the measured one by 4 percentage points in the median, but by 19 to 28 in copper, TiN and AuAl₂, and in an earlier test by 38 in VN."}, "notes": ["The spectrum is that of independent particles, without local fields or spin–orbit coupling. The free electrons' damping isn't calculated, but taken as 0.1 eV. The transitions between bands are smeared by 0.1 eV, and their lifetimes, which would smooth peaks and dips, are left out.", "A reflectance is a flat surface's at normal incidence, and the colour is that of its mirror reflection in daylight. They and ε are means over polarisations. The film is free-standing and has that mean ε, and the sunlight is AM1.5G. The sphere is far smaller than the wavelength, and a value for a range is a mean over photon energy.", "r²SCAN puts the filled d bands of Cu too high, so any transitions from them begin too low, in a true metal by some tenths of an eV. These are the figures of the magnetic order that is given, and can change much with that order. The plasma energy and colour can be far off if the moments are false. r²SCAN misplaces the f levels of Gd, so the transitions from or to them are unreliable.", "The lowest plasmon is taken as the first energy at which ε₁ rises through zero with an ε₂ under 2, or under 5 if that zero is sharp. The strongest peak of energy loss can lie far higher. Over 8 eV ε₁ often grazes zero, so the plasmon can be many eV wide, and another zero could have counted. Its energy hasn't been tested against measurement.", "The remaining notes are on the crystal's structure and ground state.", "r²SCAN can choose the wrong magnetic order in a metal."], "caution": "The crystal's structure or ground state is in some doubt; see the notes after the results.", "values": {"unscreened_plasma_energy_of_free_electrons_eV": 4.6, "least_unscreened_plasma_energy_over_polarisations_eV": 4.36, "polarisation_of_plasmon_and_onset": "none, as they are those of the mean ε", "lowest_plasmon_eV": 15.86, "interband_onset_eV": null, "reflectance_percent": {"450 nm": 48, "550 nm": 49, "633 nm": 51, "650 nm": 51}, "permittivity_at_633_nm": {"ε1": 0.61, "ε2": 18}, "interband_ε2": {"0.5 eV": 21, "0.75 eV": 24, "1 eV": 33, "1.25 eV": 29, "1.5 eV": 20, "2 eV": 17, "3 eV": 13, "5 eV": 10}, "colour_CIELAB": {"L*": 76, "a*": 1, "b*": 2, "C*": 2}, "sunlight_absorbed_by_an_opaque_piece_percent": 45, "daylight_through_a_10_nm_film_percent": 28, "width_of_hyperbolic_range_eV": 0.0, "absorption_of_a_small_sphere_in_water_um2_per_um3": {"400 to 700 nm": 16, "700 to 1350 nm": 6.1}, "mean_interband_ε2_from_800_to_2500_nm": 26}, "measured": ["Measured: plasma energy 3.34 eV (in the basal plane, 295 K, Drude-Lorentz fit of reflectivity).", "Measured: plasma energy 3.36 eV (in the basal plane, 13 K, Drude-Lorentz fit of reflectivity)."], "structure": {"cell": {"a": 4.063, "c": 10.226}, "sites": [["Gd", "2a", 0, 0, 0], ["Cu", "4d", 0, 0.5, 0.25], ["Ge", "4e", 0, 0, 0.3793]], "relaxed_in": "r²SCAN", "starting_structure": "a calculated one from the Open Quantum Materials Database"}, "ground_state": {"method": "r²SCAN", "program": "dft", "energy_above_hull_meV_per_atom": 0, "magnetic_order": "antiferromagnetic"}, "notes_on_the_results": {"notes": ["The free electrons' plasma energy is 4.60 eV (4.7 across c and 4.4 along c). The mean ε₁ first rises through zero at 0.83 eV, but with an ε₂ of 29 that is too damped to count as a plasmon. The lowest zero that is sharp, or has little loss, is the plasmon at 15.86 eV.", "Up to 8 eV, the mean ε₂ of the transitions between bands has a local peak of 32 at 1.0 eV. It is already over 1 at 0.3 eV, the lowest energy that is looked at, so no onset is given. A clear window, in which it stays under 1 just above the plasmon, is looked for only where the plasmon lies under 5 eV.", "At 633 nm, by axis, ε is 3.6 + 16i across c and −5.4 + 20i along c. Depending on the polarisation, it reflects 47% across c and 60% along c, a contrast of 13 points.", "The absorption of a small sphere of it in water has no strong, clear peak between 0.5 and 5 eV, but rises to 47 μm² per μm³ by 5 eV. The sphere's plasmon needs ε₁ near −3.5 and a small ε₂.", "From 1.53 eV to 3.11 eV, ε₁ is negative for one polarisation and positive for another, and that is the widest of several such stretches. But to count as hyperbolic it has to be larger in size than ε₂ in both, and no such range is 0.05 eV wide. Within that stretch it comes nearest at 2.36 eV, where ε is 4.0 + 15i across c and −3.9 + 15i along c.", "The remaining notes are on the crystal's structure and ground state.", "Learned potentials relaxed some other structures of this formula and put them higher, and DFT didn't calculate them, so one may still be lower."]}, "run_times": {"this_property": ["r²SCAN single point with independent-particle optics (10 atoms, 576 k-points, 75 empty bands, spin-polarised): 2.5 h on 16 vCPUs (AMD EPYC)."]}}